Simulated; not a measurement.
{"formula": "YAm2O6", "space_group": "Immm", "property": "orbital make-up of the electronic states", "method": {"name": "r²SCAN, with Löwdin's projections of the states", "program": "our DFT code", "known_error": "In our tests on 61 crystals, our DFT code and VASP agreed within 0.05 eV on a centre and 1 point on a share nine times in ten, but another choice of orbitals often changes a share by 10 to 60% of itself, and typically moves a centre by 0.1 eV, or by 0.3 for an early metal's d and 0.7 for a metal's p."}, "notes": ["Our DFT code projects the states on free atoms' orbitals, made orthogonal by Löwdin's method, and our own script averages over energy, so counts and shares are approximate.", "A shell's centre is the mean energy of the middle 80% of its filled states, over all its element's atoms, and its marks are the means around their 10% and 90% points. Its count includes its share of the bonds, so a formally empty shell has one too.", "What a shell has below the lowest energy that is counted, as in the 2s bands of N, O and F, is left out, so its count can be short.", "Energies are from the Fermi level, and states are counted down to −12 eV. A shell may have gaps between its marks, so its centre is a mean and needn't be a level. Weight in a distant band can pull a mark far out, and the centre too.", "In reality the 5f states of Am are much changed by spin–orbit coupling and by correlation, which are left out, so their figures are only a rough guide.", "Densities of states are of both spins, and are converged to about 5%, except beside narrow peaks and in dips. Those at the Fermi level are averaged over about 0.1 eV, so beside a steep edge they take in its tail.", "The rest of the states lies in shells that aren't named, such as most elements' outer s, or in no orbital, as between the atoms. Most metals' empty p shells aren't projected on, so their neighbours' counts and shares take in part of that weight.", "The d shells of Y and Am are wide enough to take in part of the neighbours' states, so their weight in the filled states and at the Fermi level can be too high.", "The remaining notes are on the crystal's structure and ground state.", "Nearly all the compounds of Am from which the hull is built are copies of like elements' compounds, so a missing competing phase is likelier than usual.", "A partly filled 5f shell has several states in r²SCAN, and a calculation can end in one that is up to 0.1 eV per atom above the lowest, with another gap and another ranking of the magnetic orders. In our tests against measurement, r²SCAN bound trivalent americium too weakly, by about 0.8 eV for each Am atom, and tetravalent by 0.4. So it can make americium divalent where it really isn't.", "r²SCAN can give a metal moments that are too large, or that the real one lacks, and can choose the wrong order."], "caution": "The crystal's structure or ground state is in some doubt; see the notes after the results.", "structure": {"cell": {"a": 3.804, "b": 5.35, "c": 11.235}, "sites": [["Y", "2a", 0, 0, 0], ["Am", "4i", 0, 0, 0.3344], ["O", "4h", 0, 0.2425, 0.5], ["O", "8l", 0, 0.2536, 0.1706]], "relaxed_in": "r²SCAN", "starting_structure": "a guess, made by putting other elements into another crystal's structure, with its cell estimated from like compounds, by learned potentials and a fit to DFT's volumes"}, "values": {"filled_shells": {"Y 4d": {"electrons_per_atom": 1.1, "centre_eV": -3.55, "lower_mark_eV": -4.7, "upper_mark_eV": -1.8}, "Am 6d": {"electrons_per_atom": 1.3, "centre_eV": -4.04, "lower_mark_eV": -5.0, "upper_mark_eV": -2.3}, "Am 5f": {"electrons_per_atom": 5.9, "centre_eV": -1.54, "lower_mark_eV": -3.3, "upper_mark_eV": -0.3}, "O 2p": {"electrons_per_atom": 4.7, "centre_eV": -3.01, "lower_mark_eV": -4.6, "upper_mark_eV": -1.5}}, "states_at_the_fermi_level_per_eV_per_atom": 0.44, "mean_states_per_eV_per_atom_in_ranges_from_the_fermi_level": {"−1.5 to 0 eV": 0.7, "−0.3 to 0 eV": 0.59, "0 to 0.3 eV": 0.44, "0 to 1.5 eV": 0.31}, "shares_at_the_fermi_level_percent": {"Am 5f": 65, "O 2p": 30, "Am 6d": 1, "Y 4d": 1, "the rest": 3}, "states_at_the_fermi_level_per_eV_per_atom_of_its_element": {"Y 4d": 0.029, "Am 6d": 0.022, "Am 5f": 1.29, "O 2p": 0.2}}, "ground_state": {"method": "r²SCAN", "program": "our DFT code", "energy_above_hull_meV_per_atom": 0, "magnetic_order": "ferromagnetic"}, "notes_on_the_results": {"notes": ["Within 1.5 eV of the Fermi level the density of states, per eV and atom and averaged over about 0.1 eV, is highest (1.28) at −1.25 eV. Within 1.5 eV of the Fermi level it is lowest (0.12) at +0.90 eV.", "The remaining notes are on the crystal's structure and ground state.", "The ground state's moments on americium are the spins alone, without the orbital moments that spin–orbit coupling brings. The real moments on americium, and their order, may be quite different, or they may vanish.", "r²SCAN puts the filled 5f levels of americium too high and the empty ones too low, which can close a gap, and then makes its magnetic order unreliable. Such salts are usually insulators, so the real crystal may well have a gap."]}, "run_times": {"this_property": ["Our DFT code, r²SCAN single point with density of states (9 atoms, 10×10×10 k-mesh, 18×18×18 k-mesh for the density of states, spin-polarised): 1.7 min on 16 vCPUs (Intel Xeon)."]}}